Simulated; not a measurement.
{"formula": "AcAlWO6", "space_group": "P-31c", "property": "Bader charges", "method": {"name": "r²SCAN, with Bader's analysis of the density", "program": "our DFT code", "known_error": "In our tests on over 100 crystals, our DFT code's and VASP's mean charges of an element differed by 0.01 e in the median, and by about 0.3 e at most, in perchlorates, where our DFT code's match a calculation with all the electrons."}, "notes": ["A Bader charge is not an oxidation state: in a salt it's usually smaller, and in an alloy it also counts how the atoms share the space.", "Our own script averages the atoms' charges, and gives any maximum of the density on a bond between two like atoms of a non-metal or metalloid to those atoms.", "The values leave out spin–orbit coupling.", "The remaining notes are on the crystal's structure and ground state.", "In a wide-gap oxide of Ti, V, Nb, Ta, Mo or W, the gap in r²SCAN is typically 0 to 15% below the measured edge of absorption, by our tests.", "With spin–orbit coupling a gap in r²SCAN is usually too narrow, so it needn't be nearer the real one than the gap without."], "values": {"mean_charges_e": {"Al": 2.59, "Ac": 2.44, "W": 3.16, "O": -1.36}, "mean_basin_volumes_Å3": {"Al": 3.2, "Ac": 22.3, "W": 8.6, "O": 14.4}}, "structure": {"cell": {"a": 5.095, "c": 10.693}, "sites": [["Al", "2c", "1/3", "2/3", 0.25], ["Ac", "2b", 0, 0, 0], ["W", "2d", "2/3", "1/3", 0.25], ["O", "12i", 0.0018, 0.3879, 0.1493]], "relaxed_in": "r²SCAN", "starting_structure": "a calculated one from the Alexandria database"}, "ground_state": {"method": "r²SCAN", "program": "our DFT code", "energy_above_hull_meV_per_atom": 42, "magnetic_order": "none"}, "run_times": {"this_property": ["Our DFT code, r²SCAN single point with Bader charges (18 atoms, 256 k-points): 49 s on 4 vCPUs (Intel Xeon)."]}}